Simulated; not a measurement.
{"formula": "Na3P11", "space_group": "Pbcn", "property": "band gap", "method": {"name": "HSE06, without phonons or spin–orbit coupling, but for the values that name the coupling", "program": "dft", "known_error": "In our tests on 150 semiconductors to which it gave 1 to 4 eV, HSE06 missed the measured gap by 0.3 eV on average, and was up to about 1 eV too narrow in ionic ones."}, "values": {"band_gap_eV": 2.58, "gap_type": "direct", "valence_top_at": "Γ", "conduction_bottom_at": "Γ", "least_direct_gap_eV": 2.58, "band_gap_with_spin_orbit_eV": 2.58}, "structure": {"cell": {"a": 9.825, "b": 12.469, "c": 10.493}, "sites": [["Na", "4c", 0, 0.2469, 0.25], ["Na", "8d", 0.2429, 0.4955, 0.5781], ["P", "4c", 0, 0.0047, 0.25], ["P", "8d", 0.019, 0.3537, 0.507], ["P", "8d", 0.0856, 0.1111, 0.8819], ["P", "8d", 0.0882, 0.3861, 0.8156], ["P", "8d", 0.1005, 0.2003, 0.5664], ["P", "8d", 0.1924, 0.2321, 0.7598]], "relaxed_in": "r²SCAN", "starting_structure": "a measured one from the Crystallography Open Database"}, "ground_state": {"method": "r²SCAN", "program": "dft", "energy_above_hull_meV_per_atom": 0, "band_gap_eV": 2.03, "magnetic_order": "none"}, "notes_on_the_results": {"notes": ["Spin–orbit coupling doesn't change the gap in r²SCAN on this structure, and so is taken not to change HSE06's."]}, "run_times": {"this_property": ["HSE06 single point with band energies (56 atoms, 4 k-points, bands at 7 k-points): 55 s on 32 vCPUs (AMD EPYC).", "r²SCAN+SOC single point with band energies (56 atoms, 8 k-points, with a search for the band edges over many further k-points): 50 s on 16 vCPUs (AMD EPYC).", "Together these used 43 vCPU-minutes.", "Of these, the runs added for a study of the band edges with spin–orbit coupling (methods run: r²SCAN+SOC) used 13 vCPU-minutes.", "A calculation may also rest on runs that weren't added for it."]}}